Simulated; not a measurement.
{"formula": "Sr3Al2ZrO8", "space_group": "P-3m1", "property": "relaxed structure and formation energy", "method": {"name": "r²SCAN", "program": "dft", "known_error": "On oxides and halides in our tests, it missed measured formation enthalpies by 0.07 eV per atom and volumes by 1% on average. Its competing phases and elements may have used any of our builds. Put on one zero, their energies agreed within 0.13 meV per atom in nine of ten, but about one magnetic run in fifty ended in another state."}, "notes": ["A learned potential took the relaxation's first steps, and DFT finished it. No distortion of lower symmetry was looked for, except any that an order of spins or orbitals brings, so the crystal may be unstable against one.", "The hull is built from a list of measured and predicted phases of these elements, in the same method. Most of those were relaxed by a learned potential and then loosely by DFT, which in a few left the potential's cell as it was.", "In our tests the cohesive energies of 22 transition metals missed by 0.4 eV per atom on average, and a compound carries its elements' errors in proportion.", "A label such as Sr1 counts that element's sites, in the structure's order.", "The formation energy is relative to fcc Sr (ferromagnetic in r²SCAN, unlike the real metal; the moments lower that metal by about 8 meV per Sr atom), fcc Al, ω-Zr (lower in r²SCAN than its usual form) and O₂ molecules.", "Our list of phases has no other structure of this formula, so none was compared.", "The gap in r²SCAN is typically 20 to 30% too narrow, by our tests."], "values": {"formation_energy_eV_per_atom": -3.309, "energy_above_hull_meV_per_atom": 71, "cohesive_energy_eV_per_atom": 6.24, "band_gap_eV": 4.15, "gap_is_direct": false, "least_direct_gap_eV": 4.24, "density_g_per_cm3": 4.56, "volume_Å3_per_atom": 13.93, "magnetic_order": "none", "dimensions_of_bonding": 3, "is_polar": false, "nearest_neighbours_Å": {"Al–O": 1.69, "Zr–O": 2.08, "Sr–O": 2.24}, "neighbours": {"Sr1": "12 O (6 at 2.83 and 6 at 3.26 Å) [distorted SrO₁₂ icosahedron]", "Sr2": "10 O (1 at 2.24, 6 at 2.82 and 3 at 2.85 Å)", "Al": "4 O (1 at 1.69 and 3 at 1.78 Å) [AlO₄ tetrahedron, angles 102 to 116°]", "Zr": "6 O at 2.08 Å [ZrO₆ octahedron]", "O1": "1 Al at 1.69 Å and 4 Sr (1 at 2.24 and 3 at 3.26 Å)", "O2": "1 Al at 1.78 Å, 1 Zr at 2.08 Å (Al–O–Zr 169°) and 4 Sr (2 at 2.82, 1 at 2.83 and 1 at 2.85 Å)"}, "shortest_distances_of_other_pairs_Å": {"Sr–Al": 3.16, "Sr–Zr": 3.44, "Al–Zr": 3.84, "Sr–Sr": 3.94}, "lowest_mixture_of_other_formulas": [{"formula": "Sr3Al4O9", "space_group": "P-1", "share_of_atoms": 0.416, "formation_energy_eV_per_atom": -3.296, "structure_is_by_analogy": true}, {"formula": "SrZrO3", "space_group": "Pnma", "share_of_atoms": 0.357, "formation_energy_eV_per_atom": -3.592, "structure_is_from": "the Materials Project"}, {"formula": "Sr10Al6O19", "space_group": "C2/c", "share_of_atoms": 0.227, "formation_energy_eV_per_atom": -3.199, "structure_is_from": "the Materials Project"}], "energy_above_that_mixture_meV_per_atom": 71}, "structure": {"cell": {"a": 5.635, "c": 7.092}, "sites": [["Sr", "1a", 0, 0, 0], ["Sr", "2d", "1/3", "2/3", 0.3432], ["Al", "2d", "1/3", "2/3", 0.7883], ["Zr", "1b", 0, 0, 0.5], ["O", "2d", "1/3", "2/3", 0.0267], ["O", "6i", 0.17, 0.83, 0.6767]], "relaxed_in": "r²SCAN", "before_relaxation": {"source": "a calculated one from the Alexandria database", "space_group": "P-3m1", "cell": {"a": 5.703, "c": 7.16}, "sites": [["Sr", "1a", 0, 0, 0], ["Sr", "2d", "1/3", "2/3", 0.3411], ["Al", "2d", "1/3", "2/3", 0.7878], ["Zr", "1b", 0, 0, 0.5], ["O", "2d", "1/3", "2/3", 0.026], ["O", "6i", 0.1702, 0.8298, 0.6771]]}}, "notes_on_the_results": {"notes": ["Through its 12 O, Sr1 shares faces with 6 Sr and 2 Zr, edges with 6 Sr and 6 Al, and corners with 6 Sr. Through its 10 O, Sr2 shares faces with 6 Sr, 1 Al and 3 Zr, edges with 3 Al, and corners with 9 Sr and 1 Al. Through its 4 O, Al shares a face with 1 Sr, edges with 6 Sr, and corners with 1 Sr and 3 Zr. Through its 6 O, Zr shares faces with 8 Sr, and corners with 6 Al.", "No moments survive from a start with parallel spins.", "The band gap is indirect, from K to Γ. The least direct gap lies at Γ."]}, "run_times": {"relaxation_and_ground_state": ["The learned potential PET-MAD, first guess at the structure, which DFT may not use (14 atoms): 16 s on 4 vCPUs (AMD EPYC).", "r²SCAN single point, 2 runs (14 atoms): 10 s (4×4×4 k-mesh, spin-polarised) and 10 s (243 k-points) on 4 vCPUs (AMD EPYC).", "r²SCAN relaxation (14 atoms, 4×4×4 k-mesh, 4 steps): 12 s on 4 vCPUs (AMD EPYC).", "r²SCAN single point with band energies, 2 runs (14 atoms, 4×4×4 k-mesh): 8 s (bands at 12 k-points) and 13 s (bands at 39 k-points) on 4 vCPUs (AMD EPYC).", "Together these used 4.6 vCPU-minutes."]}}